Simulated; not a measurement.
{"formula": "CuNbS3", "space_group": "Pnma", "property": "point defect", "of": {"defect": "Mg on Cu's site"}, "method": {"name": "r²SCAN supercell at one k-point, searched from several starting structures in PBEsol, corrected for its size, and set against HSE06's band edges", "program": "VASP 6.6.1, with our DFT code for the band edges and the permittivity, and pydefect 0.10.1 for the correction"}, "notes": ["Only the nearest neighbours are listed, so longer bonds may be left out.", "The remaining notes are on the crystal's structure and ground state.", "r²SCAN puts Cu's and Ag's filled d levels too high, so such a compound's gap is typically 0.6 to 1.1 eV too narrow, and can close."], "caution": "Some of these results are doubtful; see the notes after them.", "structure": {"cell": {"a": 9.542, "b": 3.512, "c": 11.926}, "sites": [["Cu", "4c", 0.2287, 0.25, 0.2132], ["Nb", "4c", 0.3944, 0.25, 0.8657], ["S", "4c", 0.277, 0.25, 0.3988], ["S", "4c", 0.4182, 0.25, 0.0986], ["S", "4c", 0.4157, 0.25, 0.6748]], "relaxed_in": "r²SCAN", "starting_structure": "a calculated one from the Open Quantum Materials Database"}, "values": {"host_band_gap_eV": 1.01, "stable_charges": [1, 0], "transition_levels": [{"charges": "+1/0", "above_valence_band_eV": 0.96, "below_conduction_band_eV": 0.06, "kind": "shallow donor"}], "formation_energy_with_fermi_level_at_valence_band_top_eV": {"+1": 0.33, "0": 1.28}, "formation_energy_with_fermi_level_in_mid_gap_eV": 0.83, "growth_for_these_energies": {"favours_the_defect": "most", "chemical_potentials_from_elements_at_0_K_eV": {"Mg": -3.23, "Cu": -0.69}, "in_equilibrium_with": ["solid NbS₃ from the Materials Project", "solid MgS from the Materials Project", "solid MgNb₄S₈ (structure by analogy)"]}}, "ground_state": {"method": "r²SCAN", "program": "our DFT code", "energy_above_hull_meV_per_atom": 0, "magnetic_order": "none"}, "notes_on_the_results": {"notes": ["Charges from +1 to −1 were calculated, in a supercell of 60 atoms whose images lie 9.5 Å apart. There, at one mean-value k-point, away from Γ, VASP relaxed ten defect structures with PBEsol, and then, with r²SCAN, the best at each charge that the defect held. A relaxation stops, often at its first step in the second functional, once it is predicted to gain under 4 meV more in the first or 8 meV in the second, and that gain is counted. One that runs out of steps may have up to 50 meV left. The size correction (after Kumagai and Oba) uses a static permittivity of 9 to 55 by axis, from our DFT code's perturbation theory with r²SCAN. That functional gives this crystal a direct gap of only 0.54 eV, so the permittivity is a rough one, from a coarse k-mesh that avoids the points of high symmetry.", "Aligned by the mean electrostatic potential, HSE06's valence-band top lies 0.43 eV below r²SCAN's, and its conduction-band bottom 0.09 eV above r²SCAN's, whose gap is 0.50 eV with the supercell's settings. Unless it is said below, a deep level stays put while those edges move, so its depth changes by that edge's shift.", "The level (+1/0) is shallow: no deeper state of its electron was found by a search that began in PBEsol, and a hydrogen-like model with a calculated band mass of 1.4 free-electron masses binds it by roughly 0.057 eV.", "At a charge of +1, it has 4 S at 2.30 to 2.46 Å, where Cu had 4 S at 2.27 Å, and lies 0.3 Å off the site.", "At a charge of −1 the extra electrons spread widely from each of the search's usual starting structures that settled in PBEsol, whose conduction band lies too low. So four distorted starting structures were relaxed again at a k-point where that band lies 0.24 eV higher. None gave a settled structure with those electrons localised in the gap. A DX centre isn't ruled out."], "on_the_method": {"known_error": "Twenty donors' levels were 0.15 eV from measured ones on average, but the seven deeper than 0.1 eV were 0.4 off and the worst 1.4; formation energies were 0.5 eV off for Schottky and Frenkel pairs, nearly all in halides, and a like calculation of neutral oxygen vacancies was 0.8 eV off."}}, "run_times": {"this_property": ["Our DFT code, r²SCAN single point (20 atoms, 24 k-points): 18 s on 4 vCPUs (Intel Xeon).", "Our DFT code, HSE06 single point with band energies (20 atoms, 48 k-points, bands at 3 k-points): 2.5 min on 32 vCPUs (Intel Xeon).", "Our DFT code, r²SCAN single point with band energies (20 atoms, 48 k-points, bands at 4 k-points): 21 s on 4 vCPUs (Intel Xeon).", "Our DFT code, r²SCAN DFPT permittivity and Born charges with their ground state (20 atoms, 24 k-points): 5.8 min on 16 vCPUs (Intel Xeon).", "Our DFT code, r²SCAN DFPT Γ-point phonons with their ground state (20 atoms, 24 k-points): 45 min on 16 vCPUs (Intel Xeon).", "pydefect, finite-size charge corrections, 10 runs: 2 to 4 s each on 4 vCPUs, summing to 24 s.", "Its runs, timed or not, include those on the perfect crystal, and any on an element, but not those behind its hull of competing phases."]}}